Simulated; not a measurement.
{"formula": "AgRhSnS3", "space_group": "Cmcm", "property": "electronic permittivity and Born charges", "method": {"name": "HSE06 perturbation theory, with the ions held, on the structure from r²SCAN", "program": "dft", "known_error": "In our tests of HSE06 on 19 crystals without moments, the electronic permittivity was typically 2% from the measured one, and at worst 35% too low."}, "notes": ["HSE06, or a U, can also open a gap in a crystal that is really a metal, and an insulator's response then doesn't apply to it.", "The structure's stability wasn't tested in HSE06.", "The remaining notes are on the crystal's structure and ground state.", "The ground state's two gaps alone don't show whether spin–orbit coupling has inverted the bands.", "r²SCAN puts Cu's and Ag's filled d levels too high, so such a compound's gap is typically 0.6 to 1.1 eV too narrow, and can close."], "caution": "Some of these results are doubtful; see the notes after them.", "structure": {"cell": {"a": 3.597, "b": 15.237, "c": 9.158}, "sites": [["Ag", "4c", 0, 0.3072, 0.25], ["Rh", "4a", 0, 0, 0], ["Sn", "4c", 0, 0.6631, 0.25], ["S", "4c", 0, 0.0427, 0.25], ["S", "8f", 0, 0.3975, 0.0247]], "relaxed_in": "r²SCAN", "starting_structure": "a calculated one from the Open Quantum Materials Database"}, "values": {"electronic_permittivity": null, "refractive_index": null, "principal_refractive_indices": null, "birefringence": null, "reflectance_below_the_gap": null, "electronic_polarisability_Å3_per_formula_unit": null, "electronic_permittivity_tensor": null, "born_charges_e": null}, "ground_state": {"method": "r²SCAN", "program": "dft", "energy_above_hull_meV_per_atom": 108, "magnetic_order": "none"}, "notes_on_the_results": {"notes": ["The numbers that follow are only as calculated, and are too unsure to count as results. The response to a field didn't converge with the k-points of our usual mesh, and no finer one was run.", "Electronic permittivity ε∞, with the ions held: 14.44 along a, 10.67 along b and 10.38 along c, with a mean of 11.83. Well below the gap and above the vibrations, the mean gives a refractive index of 3.439, and the birefringence is 0.577.", "Born charges in e, as means over directions: Ag +1.20 (principal values +0.94, +1.06 and +1.59), Rh +0.51 (principal values −0.92, +0.75 and +1.70), Sn +2.30 (principal values +0.94, +2.70 and +3.26), S1 −1.22 (principal values −2.18, −1.11 and −0.36), S2 −1.39 (principal values −1.73, −1.56 and −0.89).", "The crystal has no gap in r²SCAN, and a separate run found one of 0.21 eV in HSE06. In our tests on eight semiconductors of Ru or Ir, HSE06's gaps were 0.3 eV wider than measured on average, and r²SCAN's were the nearer in six. Band gap in HSE06, with spin–orbit coupling: 0.22 eV, against 0.21 eV without it. With it the least direct gap is 0.66 eV.", "Where the gap without exact exchange is narrow or closed, as it is here, HSE06's electronic permittivity can be far off."]}, "run_times": {"this_property": ["HSE06 single point (12 atoms, 48 k-points): 24 s on 16 vCPUs (Intel Xeon).", "HSE06 DFPT permittivity and Born charges with their ground state (12 atoms, 48 k-points): 19 min on 32 vCPUs (Intel Xeon).", "Together these used 10 vCPU-hours."]}}